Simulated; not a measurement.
{"film": "amorphous In–Zn oxide (In:Zn = 5:1)", "defect": "one added H", "method": "Plane-wave PAW DFT in VASP 6.6.1, with the potentials In_d, Ga_d_GW, Zn, O and H, at 450 eV, in a periodic amorphous cell of about 72 metal atoms, made self-consistent at the one k-point (¼, ¼, ¼). Each run begins with a rough one in PBEsol, which in a charged cell gives a BRMIX warning, as it starts from neutral atoms. Every run is a single point at a structure that r²SCAN relaxed in our DFT code, in a cell that a learned potential had quenched. A defect's structure is a minimum from a search about one site. It needn't be the lowest there, nor its charge the stable one. The cell has one defect for about 100 O, and a uniform background cancels any charge. Its O are matched to the perfect film's by the least movement, which also names any vacant site, and a distance from the defect is from the nearest of that site and its H. r²SCAN and LAK are meta-GGAs, and HSE06 is a screened hybrid. A quadrupole coupling, as NMR sees it, is C_Q = eQV_zz/h, where V_zz is the largest principal value in size of the electric field gradient at the nucleus, with the atoms at rest and no spin. η is that tensor's asymmetry, from 0 to 1, and near 1 the sign of C_Q means little. Q is 2.85783 for ²H, −25.58 for ¹⁷O, 772 for ¹¹⁵In, 107 for ⁷¹Ga and 122 for ⁶⁷Zn, in mb (Pyykkö, Mol. Phys. 116, 1328, 2018), the last good to 8%. The cores are frozen, so their polarisation is left out. The atoms described are any H, any hydroxyl's O, the nearest metal to any H on metal and, where electrons are trapped, the nearby metal or pair of metals whose spheres gain most s electrons in r²SCAN. Beside an H, those must also match the metals that hold the electrons in our DFT code. If that leaves no O or no metal, the most changed one is added, which is that within 4 Å whose 1s level the defect moves most, up or down. In, Ga and Zn count as bonded to O within 2.65, 2.35 and 2.5 Å, and to H within 2.45, 2.2 and 2.25, and H to O within 1.3.", "film's_making": "The film is modelled by 7 cubic, periodic and stoichiometric cells of 174 atoms, with no surface and no hydrogen of their own. A learned potential cooled each from a melt, at 30 K/ps from 1,900 to 700 K, at no pressure. Most compositions were cooled more slowly, but those like this one then tend to crystallise. 1 more of this film's cells was dropped for beginning to crystallise. r²SCAN relaxed the cells to zero pressure, though a cube keeps a shear stress of about 1 GPa, and aged them: it put a vacancy (neutral, and +2) or a proton at each O, or a hydride beside each metal atom, relaxed, undid that and relaxed again, and kept any form that was over 0.04 eV lower with no O–O or metal–metal bond. A wider search can still find lower ones. A sputtered or ALD film isn't made so, and its structure may differ.", "known_errors": "Against PySCF's r²SCAN with all electrons in 11 small molecules, the gradients at In, Ga and Zn were on average 10 to 12% too small with the usual potentials, and 2 to 4% with semicore ones, which free the next s and p shells. With either they were about 4% too small at O, and 3% too large at H. In four cells of amorphous InGaZnO₄, semicore potentials raised In's by 10%, Ga's by 9% and Zn's by 4%. No value here is corrected for that. In five defects' cells with the usual potentials, a cutoff of 600 eV or four k-points moved an element's in r²SCAN by under 1% on average. No larger cell was tried, and no second code has repeated a film.", "lab_check": "Against seven measured couplings of Zn, Ga and O in crystalline oxides and hydroxides, r²SCAN's median miss was 20%, which misses our bar of 15%, LAK's 20% and HSE06's 18%. r²SCAN's were 20 to 26% too small at three Ga, 43% at the one Zn, and up to 17% too large at three O. With semicore potentials, which we tried afterwards, its median miss was 18%. We found none at In or H, or in a film.", "series": "Quadrupole couplings: added H atoms in amorphous In–Zn oxide (In:Zn = 5:1)", "cell": {"name": "cell 5, site 153", "atoms_with_no_defect": "In60 Zn12 O102", "side_Å": 13.24, "film's_density_g/cm³": 6.63}, "charge": "−1", "hydrogen_is": "a hydroxyl", "atoms_within_4_Å_of_the_defect_or_described_below,_by_their_numbers_in_this_cell,_xyz_in_Å": "H 174: 0.00 0.00 0.00; O 153: -0.10 -0.44 -0.89; O 126: -0.36 0.81 1.38; In 42: -2.36 -0.13 -1.07; O 109: 1.63 -1.69 1.45; In 18: -1.02 2.55 0.55; In 44: 1.25 -2.45 -0.54; In 29: 0.53 0.88 -2.63; In 53: 1.58 0.26 2.34; In 45: -1.74 -0.30 2.48; In 1: 2.77 1.30 0.01; O 144: -2.42 2.00 -0.90; O 128: 0.09 2.78 -1.76; O 173: 2.59 0.86 -2.04; O 103: -3.34 0.11 0.91; O 129: -1.47 0.06 -3.15; O 89: 0.15 -0.73 3.54; O 170: -2.98 -2.07 -0.58; O 159: -0.15 -3.64 0.59; O 84: -1.92 -2.29 2.26; O 95: 0.15 -2.95 -2.35; O 157: 3.20 -1.78 -1.11", "about_this_form": ["In r²SCAN this form's highest filled level lies over the conduction edge or within 0.3 eV of it, so in a larger cell the band may take its electrons.", "Its H is bonded as at charge +1, and metals nearby trap the two further electrons. Except in Ga-rich films with no In, such forms nearly always lie over their site's form at +1 in HSE06, even with the Fermi level at the conduction edge.", "The film doesn't go back once this defect is undone, so its changes include a lasting rearrangement."], "nuclei": [{"nucleus": "²H of atom 174", "is": "a hydroxyl's H", "neighbours_(and_how_many_O_each_metal_has)": "nearest O at 0.996 and 1.64 Å; its O has In at 2.28 Å (6 O), In at 2.29 Å (6 O), In at 2.45 Å (6 O)", "C_Q_MHz": {"r²SCAN": 0.202, "LAK": 0.199, "HSE06": 0.202}, "η": {"r²SCAN": 0.02, "LAK": 0.02, "HSE06": 0.02}}, {"nucleus": "¹⁷O of atom 153", "is": "a hydroxyl's O", "neighbours_(and_how_many_O_each_metal_has)": "In at 2.28 Å (6 O), In at 2.29 Å (6 O), In at 2.45 Å (6 O); H at 0.996 Å", "from_the_defect_Å": 1.0, "in_the_perfect_film": "In at 2.16 Å (6 O), In at 2.16 Å (6 O), In at 2.18 Å (6 O)", "moved_from_there_Å": 0.05, "in_the_perfect_film_in_r²SCAN": {"C_Q_MHz": 5.3, "η": 0.55}, "C_Q_MHz": {"r²SCAN": -3.28, "LAK": -3.6, "HSE06": -3.27}, "η": {"r²SCAN": 0.46, "LAK": 0.38, "HSE06": 0.5}}, {"nucleus": "¹¹⁵In of atom 1", "is": "a metal with a share of the trapped electrons", "neighbours": "O at 2.10, 2.17 and 2.21 Å; nearest metal In at 2.82 Å", "from_the_defect_Å": 3.06, "in_the_perfect_film": "O at 2.06, 2.09, 2.12 and 2.14 Å; nearest metal In at 3.24 Å", "moved_from_there_Å": 1.29, "s_electrons_gained_in_r²SCAN": 0.21, "in_the_perfect_film_in_r²SCAN": {"C_Q_MHz": 353, "η": 0.44}, "C_Q_MHz": {"r²SCAN": 385, "LAK": -390, "HSE06": 404}, "η": {"r²SCAN": 0.94, "LAK": 0.99, "HSE06": 0.97}}], "other_atoms_within_4_Å": {"columns": "the atom (and its neighbours), its distance from the defect in Å, C_Q in MHz in the perfect film in r²SCAN, the same here in r²SCAN, LAK and HSE06, and η here in r²SCAN", "rows": ["O 126 (In3) 1.64 5.22 3.54 3.17 3.79 0.48", "In 42 (6 O) 2.60 196 215 215 225 0.93", "O 109 (In3Zn) 2.76 3.15 -2.27 -2.15 -2.46 0.77", "In 18 (5 O) 2.80 255 -248 -246 -260 0.83", "In 44 (6 O) 2.80 104 228 227 241 0.33", "In 29 (6 O) 2.83 52 -85 -84 -89 0.78", "In 53 (5 O) 2.83 174 -147 -152 -160 0.95", "In 45 (5 O) 3.05 246 217 215 228 0.36", "O 144 (In4) 3.26 2.36 2.45 2.37 2.55 0.87", "O 128 (In3Zn) 3.29 2.10 2.68 2.56 2.79 0.55", "O 173 (In4) 3.41 -3.24 1.41 1.31 1.41 0.49", "O 103 (In3Zn) 3.46 3.22 3.47 3.30 3.61 0.41", "O 129 (In4) 3.48 2.09 -1.91 -1.75 -2.07 0.94", "O 89 (In4) 3.62 -1.78 2.50 2.27 2.65 0.49", "O 170 (In3Zn) 3.68 -1.93 -2.40 -2.20 -2.59 0.88", "O 159 (In3) 3.69 5.30 3.96 3.70 4.21 0.92", "O 84 (In3) 3.74 -2.98 -2.54 -2.35 -2.71 0.93", "O 95 (In3) 3.78 4.46 4.97 4.52 5.32 0.17", "O 157 (In3, was In4) 3.82 -2.69 5.04 4.67 5.39 0.52"]}, "run_times": ["r²SCAN ground state, with core levels and field gradients, in VASP, 2 runs (174 to 175 atoms): 411 to 475 s each on 16 vCPUs (AMD EPYC).", "LAK ground state, with core levels and field gradients, in VASP (175 atoms): 859 s on 16 vCPUs (AMD EPYC).", "HSE06 ground state, with core levels and field gradients, in VASP (175 atoms): 3,211 s on 16 vCPUs (AMD EPYC)."]}